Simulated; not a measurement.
{"formula": "Bi2O3", "space_group": "R-3c", "property": "orbital make-up of the electronic states", "method": {"name": "r²SCAN, with Löwdin's projections of the states", "program": "our DFT code", "known_error": "In our tests on 61 crystals, our DFT code and VASP agreed within 0.05 eV on a centre and 1 point on a share nine times in ten, but another choice of orbitals often changes a share by 10 to 60% of itself, and typically moves a centre by 0.1 eV, or by 0.3 for an early metal's d and 0.7 for a metal's p."}, "notes": ["Our DFT code projects the states on free atoms' orbitals, made orthogonal by Löwdin's method, and our own script averages over energy, so counts and shares are approximate.", "A shell's centre is the mean energy of the middle 80% of its filled states, over all its element's atoms, and its marks are the means around their 10% and 90% points. Its count includes its share of the bonds, so a formally empty shell has one too.", "What a shell has below the lowest energy that is counted, as in the 2s bands of N, O and F, is left out, so its count can be short.", "Energies are from the valence-band top, and states are counted down to −12 eV, or −17 for Bi 6s. A shell may have gaps between its marks, so its centre is a mean and needn't be a level. Weight in a distant band can pull a mark far out, and the centre too.", "The shares of the highest filled and the lowest empty state are means over any states that are degenerate with them. Those within 0.3 eV can differ, since a flatter band nearby can outweigh that state.", "The rest of the states lies in shells that aren't named, such as most elements' outer s, or in no orbital, as between the atoms.", "These states are calculated without spin–orbit coupling, which would split Bi 6p.", "The remaining notes are on the crystal's structure and ground state.", "With spin–orbit coupling a gap in r²SCAN is usually too narrow, so it needn't be nearer the real one than the gap without."], "structure": {"cell": {"a": 6.368, "c": 13.802}, "sites": [["Bi", "12c", 0, 0, 0.1352], ["O", "18e", 0.2495, 0, 0.25]], "relaxed_in": "r²SCAN", "starting_structure": "a calculated one from the Alexandria database"}, "values": {"filled_shells": {"Bi 6s": {"electrons_per_atom": 1.7, "centre_eV": -8.79, "lower_mark_eV": -10.4, "upper_mark_eV": -1.4}, "Bi 6p": {"electrons_per_atom": 1.4, "centre_eV": -3.84, "lower_mark_eV": -5.3, "upper_mark_eV": -1.7}, "O 2p": {"electrons_per_atom": 5.0, "centre_eV": -2.76, "lower_mark_eV": -5.8, "upper_mark_eV": -0.8}}, "shares_within_0.3_eV_of_the_valence_band_top_percent": {"O 2p": 84, "Bi 6s": 13, "Bi 6p": 2, "the rest": 1}, "shares_within_0.3_eV_of_the_conduction_band_bottom_percent": {"Bi 6p": 65, "O 2p": 16, "Bi 6s": 2, "the rest": 17}, "shares_of_the_highest_filled_state_percent": {"O 2p": 85, "Bi 6s": 13, "Bi 6p": 1, "the rest": 1}, "shares_of_the_lowest_empty_state_percent": {"Bi 6p": 65, "O 2p": 16, "Bi 6s": 2, "the rest": 17}}, "ground_state": {"method": "r²SCAN", "program": "our DFT code", "energy_above_hull_meV_per_atom": 44, "magnetic_order": "none"}, "notes_on_the_results": {"notes": ["The remaining notes are on the crystal's structure and ground state.", "The crystal lies 44 meV per atom above another structure of this formula, a measured one (COD 1526458) in space group P2_1/c.", "Without spin–orbit coupling, a wide gap in r²SCAN of an oxide of Bi is typically within about 10% of the measured edge of absorption."]}, "run_times": {"this_property": ["Our DFT code, r²SCAN single point with density of states (10 atoms, 5×5×5 k-mesh, 11×11×11 k-mesh for the density of states): 8 s on 16 vCPUs (AMD EPYC)."]}}